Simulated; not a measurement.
{"formula": "Tl2HfSe3", "space_group": "P2_1/m", "property": "point defect", "of": {"defect": "Al on Hf's site"}, "method": {"name": "HSE06 supercell at one k-point, with the atoms held where r²SCAN+rVV10 left them after a search in PBEsol, and corrected for its size", "program": "VASP 6.6.1, with our DFT code for the band gap and the permittivities, and pydefect 0.10.1 for the correction"}, "notes": ["Charges from +1 to −1 were calculated, in a supercell of 48 atoms whose images lie 11.3 Å apart. There, at one mean-value k-point, away from Γ, VASP relaxed eight defect structures with PBEsol, and then, with r²SCAN+rVV10, the best at each charge that the defect held. A relaxation stops, often at its first step in the second functional, once it is predicted to gain under 4 meV more in the first or 8 meV in the second, and that gain is counted. One that runs out of steps may have up to 50 meV left. The size correction (after Kumagai and Oba) uses a static permittivity of 21 to 29 by axis.", "Only the nearest neighbours are listed, so longer bonds may be left out.", "A shallow level's depth isn't the hybrid's own, since the model takes its mass and permittivity from the study in r²SCAN.", "The remaining notes are on the crystal's structure and ground state.", "Without spin–orbit coupling, a narrow gap in r²SCAN+rVV10 of a compound of Sb, Te, Hg or Tl can be too wide as well as too narrow.", "With spin–orbit coupling a gap in r²SCAN+rVV10 is usually too narrow, so it needn't be nearer the real one than the gap without."], "caution": "Some of these results are doubtful; see the notes after them.", "values": {"host_band_gap_eV": 1.02, "stable_charges": [0, -1], "transition_levels": [{"charges": "0/-1", "above_valence_band_eV": 0.0, "below_conduction_band_eV": 1.02, "kind": "shallow acceptor"}]}, "structure": {"cell": {"a": 8.146, "b": 3.882, "c": 10.623, "beta": 97.39}, "sites": [["Tl", "2e", 0.0639, 0.25, 0.1587], ["Tl", "2e", 0.7504, 0.25, 0.5038], ["Hf", "2e", 0.4101, 0.25, 0.8345], ["Se", "2e", 0.1307, 0.25, 0.69], ["Se", "2e", 0.4526, 0.25, 0.2891], ["Se", "2e", 0.6913, 0.25, 0.0139]], "relaxed_in": "r²SCAN+rVV10", "starting_structure": "a measured one from the Crystallography Open Database"}, "ground_state": {"method": "r²SCAN+rVV10", "program": "our DFT code", "energy_above_hull_meV_per_atom": 0, "magnetic_order": "none"}, "notes_on_the_results": {"notes": ["VASP then ran HSE06 on two of the defect's structures and on the perfect cell, with the atoms held. Those are the states that were stable in r²SCAN or might become so, and the hybrid hasn't tested any other charge. The valence-band top is the perfect cell's highest level, moved by r²SCAN's step from its k-point to the true top, and the gap of 1.0 eV is HSE06's by our DFT code. These values leave out spin–orbit coupling, which narrows the ground state's gap by 0.13 eV.", "As the Fermi level rises through the gap, the defect's charge goes from 0 to −1. (0/−1) is shallow: no deeper state of its hole was found, and a hydrogen-like model with a calculated band mass of 0.32 free-electron masses binds it by under 0.01 eV. No positive state was found to be stable in the gap.", "Counting from the valence-band top, the study from r²SCAN+rVV10's energies, in the same gap, has (0/−1) shallow, under 0.01 eV from the valence-band top by a hydrogen-like model.", "At a charge of −1, it has 6 Se at 2.51 to 2.67 Å, where Hf had 6 Se at 2.58 to 2.78 Å.", "In HSE06 some of the charge is in a band at a charge of 0, so that state is left out.", "These further numbers aren't settled. A state at a charge of 0 isn't counted, since some of the charge is in a band. If it is counted, then by HSE06's own states, at 0 and −1, (0/−1) lies 0.11 eV inside the valence band. The energy of so spread a hole depends on the cell. At its one k-point, the perfect crystal's highest filled level lies 0.33 eV below the valence-band top, and the hole gains up to 0.10 eV by exchange with itself."], "on_the_method": {"known_error": "Only two deep acceptors' levels were checked, which were 0.06 and 0.13 eV deeper than measured."}}, "run_times": {"this_property": ["Our DFT code, r²SCAN single point, 2 runs (12 atoms): 16 s (30 k-points) and 35 s (120 k-points) on 4 vCPUs (AMD EPYC).", "Our DFT code, r²SCAN single point with band energies (12 atoms, 72 k-points, bands at 137 k-points): 18 s on 16 vCPUs (AMD EPYC).", "Our DFT code, r²SCAN single point with band energies (12 atoms, 72 k-points, bands at 28 k-points): 30 s on 4 vCPUs (AMD EPYC).", "Our DFT code, HSE06 single point with band energies (12 atoms, 48 k-points, bands at 1 k-point): 3.3 min on 16 vCPUs (AMD EPYC).", "Our DFT code, r²SCAN single point with band energies (12 atoms, 70 k-points, bands at 4 k-points): 19 s on 4 vCPUs (AMD EPYC).", "Our DFT code, r²SCAN DFPT Γ-point phonons, permittivity and Born charges with their ground state (12 atoms, 72 k-points, 270-point k-mesh for the density and further k-points of its own for the field's response): 11 s on one H100 GPU.", "pydefect, finite-size charge corrections, 8 runs: 2 s each on 4 vCPUs (AMD EPYC), summing to 16 s.", "Its runs, timed or not, include those on the perfect crystal, and the semilocal search for the defect's structures."]}}